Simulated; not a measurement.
{"formula": "Mg2AgZn3", "space_group": "R-3m", "property": "relaxed structure and formation energy", "method": {"name": "r²SCAN", "program": "dft", "known_error": "On alloys and other crystals with few anions or none in our tests, it missed measured formation enthalpies by 0.05 eV per atom and volumes by 1.5% on average. Its competing phases and elements may have used any of our builds. Put on one zero, their energies agreed within 0.13 meV per atom in nine of ten, but about one magnetic run in fifty ended in another state."}, "notes": ["A learned potential took the relaxation's first steps, and DFT finished it. No distortion of lower symmetry was looked for, except any that an order of spins or orbitals brings, so the crystal may be unstable against one.", "The hull is built from a list of measured and predicted phases of these elements, in the same method. Most of those were relaxed by a learned potential and then loosely by DFT, which in a few left the potential's cell as it was.", "In our tests the cohesive energies of 22 transition metals missed by 0.4 eV per atom on average, and a compound carries its elements' errors in proportion.", "The states at the Fermi level are averaged over about 0.1 eV.", "The formation energy is relative to hcp Mg, fcc Ag and hcp Zn.", "Our list of phases has no other structure of this formula, so none was compared."], "values": {"formation_energy_eV_per_atom": -0.176, "energy_above_hull_meV_per_atom": 0, "cohesive_energy_eV_per_atom": 1.96, "band_gap_eV": 0.0, "states_at_fermi_level_per_eV_per_atom": 0.23, "unenhanced_sommerfeld_coefficient_mJ_per_K2_per_mol_of_atoms": 0.54, "density_g_per_cm3": 5.86, "volume_Å3_per_atom": 16.66, "magnetic_order": "none", "dimensions_of_bonding": 3, "is_polar": false, "nearest_neighbours_Å": {"Zn–Zn": 2.58, "Ag–Zn": 2.63, "Mg–Ag": 3.03}, "neighbours": {"Mg": "3 Ag at 3.03 Å, 9 Zn (6 at 3.04 and 3 at 3.10 Å) and 4 Mg (3 at 3.17 and 1 at 3.24 Å)", "Ag": "6 Zn at 2.63 Å and 6 Mg at 3.03 Å [icosahedron]", "Zn": "4 Zn at 2.58 Å, 2 Ag at 2.63 Å and 6 Mg (4 at 3.04 and 2 at 3.10 Å) [icosahedron]"}, "lowest_mixture_of_other_formulas": [{"formula": "MgZn2", "space_group": "P6_3/mmc", "share_of_atoms": 0.5, "formation_energy_eV_per_atom": -0.165, "structure_is_from": "the Materials Project"}, {"formula": "MgAgZn", "space_group": "Imma", "share_of_atoms": 0.5, "formation_energy_eV_per_atom": -0.17, "structure_is_by_analogy": true}], "energy_above_that_mixture_meV_per_atom": -9}, "structure": {"cell": {"a": 5.155, "c": 13.032}, "sites": [["Mg", "6c", 0, 0, 0.3757], ["Ag", "3a", 0, 0, 0], ["Zn", "9d", 0.5, 0, 0.5]], "relaxed_in": "r²SCAN", "before_relaxation": {"source": "a calculated one from the Alexandria database", "space_group": "R-3m", "cell": {"a": 5.208, "c": 13.238}, "sites": [["Mg", "6c", 0, 0, 0.3758], ["Ag", "3a", 0, 0, 0], ["Zn", "9d", 0.5, 0, 0.5]]}}, "notes_on_the_results": {"notes": ["The relaxed crystal is itself among the listed phases, one from Alexandria.", "No lower state came from starting with parallel spins."]}, "run_times": {"relaxation_and_ground_state": ["The learned potential PET-MAD, first guess at the structure, which DFT may not use (6 atoms): 12 s on 4 vCPUs (AMD EPYC).", "r²SCAN single point, 5 runs (6 atoms): from 5 s (7×7×7 k-mesh, light settings) to 10 s (7×7×7 k-mesh, spin-polarised, light settings) on 4 vCPUs (AMD EPYC), summing to 39 s.", "r²SCAN relaxation (6 atoms, 432 k-points, 4 steps): 12 s on 4 vCPUs (AMD EPYC).", "r²SCAN relaxation (6 atoms, 1,024 k-points, 4 steps): 8 s on 16 vCPUs (AMD EPYC).", "r²SCAN single point with band energies (6 atoms, 432 k-points, bands at 247 k-points): 12 s on 4 vCPUs (AMD EPYC).", "Together these used 7.1 vCPU-minutes."]}}